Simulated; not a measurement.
{"formula": "MgTiO3", "space_group": "R-3", "property": "the optical frequencies, with the atoms that move in each", "method": {"name": "lattice dynamics at Γ, starting from the crystal as relaxed in rVV10", "program": "VASP 6.6.1", "run_in": "rVV10", "as_run": ["VASP calculated the vibrations at Γ from displacements in rVV10, for the relaxed crystal."], "in_general": "The harmonic frequencies at the zone centre of the primitive cell are calculated in the ground state's own method and magnetic order, for a metal or an insulator. They leave out the longitudinal shift, anharmonicity and the rest of the zone, so they can't show that a crystal is stable. Against 15 or more crystals' measurements, r²SCAN's and HSE06's highest frequency was typically 2 or 3% off, more if soft. Our DFT code gives the force constants, or VASP the forces on displaced atoms, from which our own scripts take them. The scripts impose the crystal's symmetry and the acoustic sum rule, and find the modes."}, "notes": ["VASP calculated the vibrations at Γ from displacements in rVV10, for the relaxed crystal."], "structure": {"cell": {"a": 5.106, "c": 14.026}, "sites": [["Mg", "6c", 0, 0, 0.145], ["Ti", "6c", 0, 0, 0.3566], ["O", "18f", 0.0172, 0.3708, 0.9197]], "relaxed_in": "rVV10", "starting_structure": "a measured one from the Crystallography Open Database"}, "values": {"lowest_optical_vibration_at_Γ_in_cm⁻¹": 219, "highest_vibration_at_Γ_without_the_longitudinal_shift_in_cm⁻¹": 687}, "notes_on_the_results": {"notes": ["Optical vibrations at Γ in cm⁻¹, each with the element that has the largest share of its kinetic energy: 219 (75% Ti), 251 (×2, 48% O), 271 (×2, 84% O), 292 (72% Mg), 294 (56% O), 308 (×2, 49% Ti), 313 (×2, 56% Mg), 335 (×2, 66% Mg), 383 (97% O), 395 (46% O), 426 (×2, 93% O), 466 (×2, 62% O), 472 (98% O), 480 (65% O), 532 (×2, 85% O), 626 (×2, 84% O), 680 (93% O), 687 (98% O). In a polar crystal these are the transverse frequencies.", "Each element's frequency in cm⁻¹, if one of its atoms moved in every primitive cell, all in step, with the other atoms held, as a root mean square over sites and directions: Mg 309, Ti 341 and O 451. The root mean square of all the frequencies at Γ, with the three acoustic ones as zero, is 406 cm⁻¹."]}, "run_times": {"this_calculation": ["VASP, rVV10 forces in one displaced cell for Γ phonons, 10 runs (10 atoms, 98 k-points): 1.7 to 2.7 min each on 16 vCPUs, summing to 22 min."]}}